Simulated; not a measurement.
{"formula": "Tl4PbI6", "space_group": "Pbam", "property": "Bader charges", "method": {"name": "r²SCAN+rVV10, with Bader's analysis of the density", "program": "our DFT code", "known_error": "In our tests on over 100 crystals, our DFT code's and VASP's mean charges of an element differed by 0.01 e in the median, and by about 0.3 e at most, in perchlorates, where our DFT code's match a calculation with all the electrons."}, "notes": ["A Bader charge is not an oxidation state: in a salt it's usually smaller, and in an alloy it also counts how the atoms share the space.", "Our own script averages the atoms' charges, and gives any maximum of the density on a bond between two like atoms of a non-metal or metalloid to those atoms.", "The values leave out spin–orbit coupling.", "The remaining notes are on the crystal's structure and ground state.", "Without spin–orbit coupling, the gap in r²SCAN+rVV10 of a halide of Tl or Pb is typically about 10% too narrow.", "With spin–orbit coupling a gap in r²SCAN+rVV10 is usually too narrow, so it needn't be nearer the real one than the gap without."], "caution": "The crystal's structure or ground state is in some doubt; see the notes after the results.", "structure": {"cell": {"a": 9.849, "b": 18.967, "c": 4.578}, "sites": [["Tl", "4g", 0.1032, 0.4199, 0], ["Tl", "4g", 0.2021, 0.7046, 0], ["Pb", "2b", 0, 0, 0.5], ["I", "4g", 0.061, 0.8836, 0], ["I", "4h", 0.0959, 0.2855, 0.5], ["I", "4h", 0.1939, 0.5547, 0.5]], "relaxed_in": "r²SCAN+rVV10", "starting_structure": "a measured one from the Crystallography Open Database"}, "values": {"mean_charges_e": {"Tl": 0.59, "Pb": 1.0, "I": -0.56}, "mean_basin_volumes_Å3": {"Tl": 31.1, "Pb": 26.6, "I": 46.1}}, "ground_state": {"method": "r²SCAN+rVV10", "program": "our DFT code", "energy_above_hull_meV_per_atom": 0, "magnetic_order": "none"}, "notes_on_the_results": {"notes": ["The remaining notes are on the crystal's structure and ground state.", "The ground state's band edges weren't searched for again with spin–orbit coupling, so its gap with that may be too wide."]}, "run_times": {"this_property": ["Our DFT code, r²SCAN+rVV10 single point with Bader charges (22 atoms, 60 k-points): 33 s on 16 vCPUs (AMD EPYC)."]}}